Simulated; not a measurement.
{"formula": "Li2In2SiSe6", "space_group": "Cc", "property": "point defect", "of": {"defect": "In on Li's site", "site": ["Li", "4a", 0.2102, 0.3007, 0.6654]}, "method": {"name": "r²SCAN+rVV10 supercell at one k-point, searched from several starting structures in PBEsol, corrected for its size, and set against HSE06's band edges", "program": "VASP 6.6.1, with our DFT code for the band edges and the permittivity, and pydefect 0.10.1 for the correction"}, "notes": ["Charges from +2 to 0 were calculated, in a supercell of 66 atoms whose images lie 12.6 Å apart. There, at one mean-value k-point, away from Γ, VASP relaxed twelve defect structures with PBEsol, and then, with r²SCAN+rVV10, the best at each charge that the defect held. A relaxation stops, often at its first step in the second functional, once it is predicted to gain under 4 meV more in the first or 8 meV in the second, and that gain is counted. One that runs out of steps may have up to 50 meV left. The size correction (after Kumagai and Oba) uses a static permittivity of 8.8 to 10.7 by axis. Of two sites it is on the one that is lowest at a charge of +2, by 0.02 eV in PBEsol. Its other charges were started only there, and on another site its levels may differ.", "The remaining notes are on the crystal's structure and ground state.", "The gap in r²SCAN+rVV10 is typically 20 to 30% too narrow, by our tests."], "caution": "Some of these results are doubtful; see the notes after them.", "structure": {"cell": {"a": 12.67, "b": 7.368, "c": 12.614, "beta": 109.92}, "sites": [["Li", "4a", 0, 0.1016, 0], ["Li", "4a", 0.2102, 0.3007, 0.6654], ["In", "4a", 0.0222, 0.4035, 0.3127], ["In", "4a", 0.3441, 0.0674, 0.0095], ["Si", "4a", 0.2749, 0.2328, 0.2516], ["Se", "4a", 0.0178, 0.2544, 0.4978], ["Se", "4a", 0.1979, 0.2638, 0.0627], ["Se", "4a", 0.2044, 0.0191, 0.8029], ["Se", "4a", 0.2305, 0.4795, 0.335], ["Se", "4a", 0.3959, 0.2364, 0.6222], ["Se", "4a", 0.4635, 0.2485, 0.3021]], "relaxed_in": "r²SCAN+rVV10", "starting_structure": "a measured one from the Crystallography Open Database"}, "values": {"host_band_gap_eV": 2.46, "stable_charges": [2, 1, 0], "further_charges_may_be_stable": true, "transition_levels": [{"charges": "+2/+1", "above_valence_band_eV": 1.49, "below_conduction_band_eV": 0.97}, {"charges": "+1/0", "above_valence_band_eV": 1.65, "below_conduction_band_eV": 0.81}], "formation_energy_with_fermi_level_at_valence_band_top_eV": {"+2": -1.84, "+1": -0.35, "0": 1.29}, "formation_energy_with_fermi_level_in_mid_gap_eV": 0.62, "growth_for_these_energies": {"favours_the_defect": "most", "chemical_potentials_from_elements_at_0_K_eV": {"In": -0.65, "Li": -1.84}, "in_equilibrium_with": ["solid LiInSe₂ from the Materials Project", "solid InSiSe₃ (structure by analogy)"]}, "opposite_growth": {"chemical_potentials_from_elements_at_0_K_eV": {"In": -1.9, "Li": -2.21}, "in_equilibrium_with": ["elemental Se", "solid Li₄SiSe₄ from our own calculations"], "adds_to_formation_energy_eV": 0.88}, "unpaired_electrons": {"+2": 0, "+1": 1, "0": 0}, "capture_of_a_carrier": {"charge_before": 1, "captures": "hole", "zero_phonon_line_eV": 1.49, "relaxation_energy_eV": 0.51, "mean_phonon_energy_meV": 19, "huang_rhys_factor": 26.1, "classical_barrier_to_nonradiative_capture_eV": 0.48, "emission_peak_if_radiative_eV": 0.98, "emission_width_at_300_K_eV": 0.39}}, "ground_state": {"method": "r²SCAN+rVV10", "program": "our DFT code", "energy_above_hull_meV_per_atom": 0, "magnetic_order": "none"}, "notes_on_the_results": {"notes": ["Aligned by the mean electrostatic potential, HSE06's valence-band top lies 0.32 eV below r²SCAN+rVV10's, and its conduction-band bottom 0.20 eV above r²SCAN+rVV10's, whose gap is 1.94 eV with the supercell's settings. Unless it is said below, a deep level stays put while those edges move, so its depth changes by that edge's shift.", "At a charge of +2, it has 4 Se at 2.63 to 2.73 Å, where Li had 4 Se at 2.62 to 2.72 Å. At a charge of +1, with one unpaired electron and 55% of the atoms' spin on one In and one Se, it has 5 Se at 2.81 to 3.19 Å, where Li had 4 Se at 2.62 to 2.72 Å. At a charge of 0, it has 5 Se at 3.01 to 3.20 Å and 1 Si at 3.63 Å, where Li had 4 Se at 2.62 to 2.72 Å and 1 Si at 3.61 Å, and lies 0.4 Å off the site.", "At a charge of +1 the defect can capture a hole from the valence-band top, which frees 1.49 eV. The atoms then move, by 4.8 amu^½ Å in mass-weighted distance, and give 0.51 eV to phonons, so the emission peaks at 0.98 eV. Of that relaxation, 0.11 eV is the correction for the cell's size, mostly for the ions' polarisation beyond it. The motion and its forces are only those within the cell. By the forces that set off that motion, the phonons' mean energy is 19 meV, and so the Huang–Rhys factor is 26. That makes the band 0.23 eV wide at half its height in the cold, and 0.39 eV at 300 K. The two states' parabolas cross 0.48 eV up, which is the classical barrier to capture without light. Any error in HSE06's gap passes into these energies. Stiff modes rule the phonons' mean energy, so the Huang–Rhys factor is a lower bound. In our tests in GaN, this method's emission peaks were 0.15 to 0.9 eV too low.", "No run was made at a negative charge, since the search stops where PBEsol shows no level of the defect's own for more electrons, so such a state isn't ruled out.", "With the Fermi level less than 0.92 eV above the valence-band top its energy is below zero, so it would form until it had pushed the Fermi level back.", "The charge +1 is stable by only 0.08 eV, which is within this method's error, so it may not be stable at all. Only the nearest neighbours are listed, so longer bonds may be left out. HSE06 often makes so wide a gap too narrow, by a few tenths of an eV or, in the widest, by over 2 eV, so levels may lie further from one edge or both than is given, and one just inside the true gap may be missed. The edges' error also passes into the formation energies of charged states, and of those with a shallow or localised carrier."], "on_the_method": {"known_error": "This sort of defect wasn't checked systematically, but donors' levels deeper than 0.1 eV were 0.4 eV from measured ones on average, and anion vacancies' 0.6 eV; formation energies were 0.5 eV off for Schottky and Frenkel pairs, nearly all in halides, and a like calculation of neutral oxygen vacancies was 0.8 eV off."}}, "run_times": {"this_property": ["Our DFT code, r²SCAN single point (22 atoms, 24 k-points): 23 s on 4 vCPUs (AMD EPYC).", "Our DFT code, r²SCAN single point (22 atoms, 75 k-points): 15 s on 16 vCPUs (AMD EPYC).", "Our DFT code, r²SCAN single point with band energies (22 atoms, 24 k-points, bands at 54 k-points): 36 s on 16 vCPUs (Intel Xeon).", "Our DFT code, r²SCAN single point with band energies (22 atoms, 24 k-points, bands at 5 k-points): 22 s on 4 vCPUs (AMD EPYC).", "Our DFT code, HSE06 single point (22 atoms, 24 k-points): 2.8 min on 32 vCPUs (Intel Xeon).", "Our DFT code, r²SCAN single point with band energies (22 atoms, 32 k-points, bands at 4 k-points): 57 s on 4 vCPUs (Intel Xeon).", "Our DFT code, r²SCAN DFPT Γ-point phonons, permittivity and Born charges with their ground state (22 atoms, 30 k-points, further k-points of its own for the field's response): 7.0 min on 16 vCPUs (Intel Xeon).", "pydefect, finite-size charge corrections, 11 runs: 2 s each on 4 vCPUs (Intel Xeon), summing to 22 s.", "Its runs, timed or not, include those on the perfect crystal, and any on an element, but not those behind its hull of competing phases."]}}